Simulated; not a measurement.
{"formula": "SnSiF6", "space_group": "Fm-3m", "property": "Seebeck coefficient against doping and temperature", "of": {"carriers": "electrons"}, "method": {"name": "Boltzmann equation at a constant relaxation time, on HSE06's bands with spin–orbit coupling, as our own script fitted them to its levels and r²SCAN's", "program": "The DFT code and BoltzTraP2 26.3.1", "known_error": "In our only tests with gaps over 1 eV in r²SCAN, on three oxides and TiCoSb, whose gaps reach 2.2 eV, it fell short of all 14 measured coefficients, typically by a third."}, "notes": ["BoltzTraP2 interpolated the bands from 81 k-points that symmetry leaves distinct, and misses further points near the edges by about 1 meV.", "Each mass is that of one parabolic band with as many electrons and the same conductivity or Seebeck coefficient.", "While one sign of carrier conducts, the coefficient depends on how the relaxation time changes with energy, and not on its length. The second set of values has scattering in proportion to the density of states, which in doped crystals missed measurements by more, nearly always falling short, and sometimes had the wrong sign.", "The highest power factor is sought among the dopings of 10¹⁷ to 10²¹ per cm³ that give the coefficient the carriers' own sign, and leave the Fermi level within 0.5 eV of the gap.", "Doping only moves the Fermi level in the static crystal's bands, which is crude at 10²¹ per cm³. Phonon drag and polarons are left out, and whether the crystal can be so doped or so heated isn't calculated.", "The remaining notes are on the crystal's structure and ground state.", "The gap of a halide in r²SCAN is typically 25 to 35% too narrow, by our tests."], "caution": "The crystal's structure or ground state is in some doubt; see the notes after the results.", "structure": {"cell": {"a": 8.188}, "sites": [["Sn", "4a", 0, 0, 0], ["Si", "4b", 0.5, 0.5, 0.5], ["F", "24e", 0.293, 0, 0]], "relaxed_in": "r²SCAN", "starting_structure": "a calculated one from the Alexandria database"}, "values": {"net_doping_per_cm3": [1e+18, 1e+19, 1e+20, 1e+21], "seebeck_coefficient_microvolt_per_K": {"300 K": [-583, -385, -197, -60], "600 K": [-674, -475, -280, -109], "900 K": [-723, -524, -328, -143]}, "seebeck_coefficient_with_scattering_by_density_of_states_microvolt_per_K": {"300 K": [-530, -334, -152, -31], "600 K": [-619, -421, -228, -63], "900 K": [-668, -469, -273, -91]}, "conductivity_over_relaxation_time_1e18_per_ohm_m_s": {"300 K": [0.034, 0.34, 3.4, 30], "600 K": [0.032, 0.32, 3.1, 28], "900 K": [0.029, 0.29, 2.8, 25]}, "fermi_level_above_the_conduction_band_bottom_eV": {"300 K": [-0.11, -0.05, 0.02, 0.17], "600 K": [-0.28, -0.16, -0.03, 0.15], "900 K": [-0.47, -0.29, -0.11, 0.12]}, "conductivity_mass_in_electron_masses": {"300 K": [0.82, 0.82, 0.83, 0.93], "600 K": [0.89, 0.89, 0.9, 1.0], "900 K": [0.98, 0.99, 1.0, 1.1]}, "seebeck_mass_in_electron_masses": {"300 K": [2.0, 2.0, 2.0, 2.0], "600 K": [2.0, 2.0, 2.0, 2.0], "900 K": [2.0, 2.0, 2.0, 1.9]}, "highest_power_factor_over_relaxation_time_1e10_W_per_m_K2_s": {"300 K": 14, "600 K": 36, "900 K": 53}, "doping_at_that_power_factor_per_cm3": {"300 K": 2e+20, "600 K": 5e+20, "900 K": 7e+20}, "seebeck_coefficient_at_that_power_factor_microvolt_per_K": {"300 K": -136, "600 K": -150, "900 K": -168}, "gap_of_these_bands_eV": 6.07}, "ground_state": {"method": "r²SCAN", "program": "dft", "energy_above_hull_meV_per_atom": 58, "magnetic_order": "none"}, "notes_on_the_results": {"notes": ["The bands are r²SCAN's, corrected by a fit to HSE06's own levels at 42 k-points. Near the edges the fit misses a point that is left out of it by about 1 meV, on average.", "The bands have a gap of 6.07 eV, against a gap of 5.26 eV in r²SCAN with spin–orbit coupling.", "Within 0.3 eV of their bottom, the conduction bands have minima at L (4 valleys). Valleys with a barrier of under 15 meV between them count as one.", "The remaining notes are on the crystal's structure and ground state.", "The crystal lies 58 meV per atom above another structure of this formula, one built by analogy with a form of SnGeF₆, in space group C2/c."]}, "run_times": {"this_property": ["r²SCAN+SOC single point with band energies, 2 runs (8 atoms, 4×4×4 k-mesh): 12 s (bands at 8 k-points) and 20 s (bands at 20 k-points) on 4 vCPUs (Intel Xeon).", "r²SCAN+SOC single point with band energies (8 atoms, 4×4×4 k-mesh, bands at 101 k-points): 22 s on 16 vCPUs (Intel Xeon).", "Gaussian-process model of a hybrid's correction to the bands, 3 runs: 1 s each on 4 vCPUs (AMD EPYC), summing to 3 s.", "HSE06+SOC single point with band energies, 2 runs (8 atoms, 4×4×4 k-mesh, light settings): 63 s (bands at 15 k-points) and 68 s (bands at 19 k-points) on 16 vCPUs (Intel Xeon).", "BoltzTraP2, band interpolation and Boltzmann transport (8 atoms, 3 bands, 81 irreducible k-points): 2 s on 4 vCPUs (AMD EPYC).", "BoltzTraP2, band interpolation and search for valleys (8 atoms, 3 bands, 81 irreducible k-points): 1 s on 4 vCPUs (AMD EPYC).", "Together these used 43 vCPU-minutes."]}}